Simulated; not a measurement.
{"property": "cleavage", "host": "TiAl", "host_structure": "L1₀", "plane": "(1 0 0)", "series": ["The cleavage of L1₀ TiAl", "The cleavage of L1₀ crystals on (1 0 0)"], "definition": "The work of separation is the energy to part the crystal at a cut, per unit area, and so is the sum of the two new faces' energies. The rigid one moves the two sides apart with no atom relaxed, and the traction is its slope with the opening. The cut is the one with the lowest relaxed work that was found in the plane's own cell, and the lowest work also counts any wider cell that was searched. Griffith's toughness is the stress intensity at which a sharp mode-I crack on this plane releases the lowest work, by anisotropic elasticity in plane strain. It is given as a range over the directions of the crack's front. It leaves out lattice trapping and plastic flow, so a ductile metal's real toughness is far higher. The z axis is the plane's normal, so a slab's upper face is (1 0 0).", "method": "r²SCAN in VASP 6.6.1 (a patched build), on 16 atoms that are 15.9 Å thick, in a cell of 3.98 × 4.06 Å, with about 12.5 Å of vacuum once they're apart. The learned potential PET-MAD ranked 2 cuts of the plane's own cell, and searched the lowest for other forms, in 34 relaxations from shakes and bursts of heat. It searched 3 doubled cells and the 2×2 one likewise, for reconstructions and stepped cuts, in 538 more. r²SCAN then relaxed the starts that are listed, and every value and structure here is DFT's. No atom was added or removed, and a reconstruction of a longer period would be missed. Proposed forms in which a layer peels off were left out, since in a metastable crystal they begin another phase. So were clean faces on which the search's heat or hard shakes had put an atom on another element's site, or sunk one metal below another, which takes diffusion. The slab's middle, with 4 of its atoms, was held as in the crystal. The rest was relaxed on 48 k-points, and the energy is on 144 k-points, with Methfessel–Paxton smearing of 0.2 eV and, where its faces differ, a dipole correction. A relaxation had that only if the slab has a gap and its two vacuum levels differ by over 1 eV. The closed cell has the same points in the plane, and its cut was opened by lengthening its third vector, with fewer points along that as it opens, which can move the curve's tail by up to 3% of the work. All values are from plane waves to 600 eV and the PAW datasets Ti_sv_GW and Al. Stresses were corrected for the basis's Pulay stress. Moments, parallel on each face, were tried on any d elements among the atoms that lose bonds. A magnetic state is given if it's over 4 meV lower, so where moments are just setting in, a traction can be too high by a few per cent of the peak. PBEsol, RPBE and r²SCAN+rVV10 repeated the key energies, and the traction at r²SCAN's peak, as single points on its structures, strained to their own lattices, but for r²SCAN+rVV10, which is on r²SCAN's. The other functionals had the starting moments of r²SCAN's magnetic states, and tried no others. Bader's charges are from critic2. Neighbours are listed out to 3.43 Å, or to 1.22 times the nearest one's distance if that is more, and gaps are those on the k-mesh. There is no spin–orbit coupling, zero-point motion or temperature.", "known_errors": "The main method missed its check against published measurements, most of them taken from abstracts or at second hand: Griffith's toughness was off by 64% (1.3 MPa√m) at the median of 12 measured planes of metallic crystals, and too low in 9, as plastic flow adds to the real one, and the order was right in 60% of the pairs whose measurements differ by over 30%. The plane of lowest toughness was one that is seen to cleave most readily in 36 of 47 crystals. In a sample of planes, a finer k-mesh or a thicker slab moved the work by under 1%, but by 3% where a face reconstructs deeply. Single points in a second code, our DFT code, on the same structures gave most works within 2%, and all within about 4%. With dispersion a slab still attracts its images: twice the vacuum raised such functionals' works by up to 0.013 J/m², which is 3% of a layered crystal's. A harder search of the wider cells was then added wherever a wider form competes, except in metallic elements, but such a plane may have a still lower one. The traction is that of the cut of the lowest rigid work, and on the learned potential another cut's peak is over 10% lower in 4% of planes.", "doubts": ["Some of these results are doubtful; see the notes after them."], "rigid_work_of_separation_J_per_m2": {"r2SCAN": 3.44, "PBEsol": 3.7, "RPBE": 3.05, "r2SCAN+rVV10": 3.81}, "relaxed_work_of_separation_J_per_m2": {"r2SCAN": 3.42, "PBEsol": 3.68, "RPBE": 3.03, "r2SCAN+rVV10": 3.78}, "agreement_on_the_lowest_work": "The methods span 0.75 J/m², or 22% of their mean size.", "peak_traction_GPa": {"r2SCAN": 22.5, "PBEsol": 22.3, "RPBE": 19.8, "r2SCAN+rVV10": 23.2}, "agreement_on_the_traction": "The methods span 3.4 GPa, or 15% of their mean size.", "opening_at_the_peak_r2SCAN_ang": 0.71, "Griffith_toughness_r2SCAN_MPa_sqrt_m": [0.76, 0.82], "stiffness_along_the_normal_r2SCAN_GPa": 189, "cut": {"bonds_broken_in_the_cell": "2 Ti–Ti of 2.81 Å, 2 Al–Al of 2.81 Å, 4 Ti–Al of 2.84 Å", "outermost_atoms": "1 Ti + 1 Al on both faces", "gap_between_its_atomic_planes_ang": 1.99, "bonds_broken_per_nm2": 49.5, "rigid_work_per_broken_bond_r2SCAN_eV": 0.43}, "perfect_crystal_r2SCAN": {"space_group": "P4/mmm (123)", "conventional_cell_to_which_the_indices_refer": {"a_ang": 3.975, "c_ang": 4.062}, "atoms": [{"element": "Ti", "neighbours_ang": "4 Ti at 2.811, 8 Al at 2.842", "bader_charge_e": 0.73}, {"element": "Al", "neighbours_ang": "4 Al at 2.811, 8 Ti at 2.842", "bader_charge_e": -0.73}]}, "rigid_opening_r2SCAN": {"columns": ["opening_ang", "energy_J_per_m2", "traction_GPa", "largest_moment_muB"], "rows": ["0 | 0.0 | -0.03 | –", "0.15 | 0.082 | 10.3 | –", "0.3 | 0.29 | 16.9 | –", "0.45 | 0.553 | 20.0 | 0.37", "0.6 | 0.869 | 21.9 | 0.38", "0.71 | 1.115 | 22.5 | 0.4", "0.8 | 1.323 | 22.1 | 0.64", "1.05 | 1.846 | 19.0 | 0.75", "1.4 | 2.418 | 13.6 | 0.8", "1.9 | 2.902 | 6.6 | 0.73", "2.6 | 3.216 | 2.8 | 0.75", "3.6 | 3.383 | 0.83 | 0.75", "apart | 3.445 | – | 0.75"]}, "starts_on_the_coarser_mesh_r2SCAN": [{"start": "the rigid cut", "work_J_per_m2": 3.6}, {"start": "a trial of moments", "work_J_per_m2": 3.42, "ended": "as the one given"}, {"start": "a shake of the best", "work_J_per_m2": 3.42}], "relaxed_slab_r2SCAN": {"work_function_eV": 4.0, "moment_muB_per_cell": 2.34, "outermost_atoms_of_either_face": [{"element": "Al", "depth_ang": 0.0, "moved_outwards_ang": -0.02, "moved_sideways_ang": 0.0, "neighbours_ang": "2 Al at 2.784, 2 Ti at 2.811, 4 Ti at 2.842", "bader_charge_e": -0.84, "moment_muB": -0.04}, {"element": "Ti", "depth_ang": 0.02, "moved_outwards_ang": -0.04, "moved_sideways_ang": 0.0, "neighbours_ang": "2 Ti at 2.763, 2 Al at 2.799, 4 Al at 2.842", "bader_charge_e": 0.76, "moment_muB": 0.73}, {"element": "Ti", "depth_ang": 1.94, "moved_outwards_ang": 0.03, "moved_sideways_ang": 0.0, "neighbours_ang": "2 Ti at 2.763, 2 Al at 2.811, 2 Ti at 2.830, 4 Al at 2.842, 2 Al at 2.858", "bader_charge_e": 0.76, "moment_muB": 0.39}, {"element": "Al", "depth_ang": 1.95, "moved_outwards_ang": 0.02, "moved_sideways_ang": 0.0, "neighbours_ang": "2 Al at 2.784, 2 Ti at 2.799, 2 Al at 2.822, 4 Ti at 2.842, 2 Ti at 2.856", "bader_charge_e": -0.67, "moment_muB": -0.02}], "structure": {"cell_ang": [[3.975, 0.0, 0.0], [0.0, 4.062, 0.0], [0.0, 0.0, 26.4]], "atoms_ang": ["Ti 3.975 0.000 6.292", "Al 1.988 2.031 6.268", "Ti 5.963 0.000 8.211", "Al 3.975 2.031 8.218", "Ti 7.950 0.000 10.225", "Al 5.963 2.031 10.221", "Ti 9.938 0.000 12.213", "Al 7.950 2.031 12.213", "Ti 11.926 0.000 14.200", "Al 9.938 2.031 14.200", "Ti 13.913 0.000 16.188", "Al 11.926 2.031 16.192", "Ti 15.901 0.000 18.203", "Al 13.913 2.031 18.196", "Ti 17.889 0.000 20.122", "Al 15.901 2.031 20.145"]}}, "notes_on_the_results": {"doubts": ["From either of two starts, a single point for PBEsol's value kept under half the moments of the state that it repeats, so it may be another magnetic state's.", "From either of two starts, a single point for RPBE's value kept under half the moments of the state that it repeats, so it may be another magnetic state's.", "r²SCAN gave the host's atoms at the faces moments of up to 0.75 μB, though the crystal isn't a magnet. It tends to overstate metals' magnetism."]}, "run_times": ["r²SCAN relaxation of the crystal, in VASP (2 atoms): 382 s on 16 vCPUs (AMD EPYC).", "a search of cuts and their faces on the learned potential PET-MAD (16 atoms): 96 s on 16 vCPUs (Intel Xeon).", "r²SCAN relaxation of a slab, in VASP, 2 runs (16 atoms): 520 to 2,453 s each on 16 vCPUs (AMD EPYC, Intel Xeon).", "r²SCAN relaxation of a slab, from a shake, in VASP (16 atoms): 3,226 s on 16 vCPUs (AMD EPYC).", "r²SCAN single point of the closed cell, in VASP (16 atoms): 632 s on 16 vCPUs (AMD EPYC).", "r²SCAN single point of a slab, in VASP, 2 runs (16 atoms): 2,351 to 2,438 s each on 16 vCPUs (AMD EPYC).", "r²SCAN single point of a partly opened cut, in VASP, 11 runs (16 atoms): 641 to 15,153 s each on 16 vCPUs (AMD EPYC, Intel Xeon).", "PBEsol relaxation of the crystal, in VASP (2 atoms): 45 s on 16 vCPUs (AMD EPYC).", "PBEsol single point of the closed cell, in VASP (16 atoms): 383 s on 16 vCPUs (AMD EPYC).", "PBEsol single point of a slab, in VASP, 4 runs (16 atoms): 724 to 1,111 s each on 16 vCPUs (AMD EPYC, Intel Xeon).", "PBEsol single point of a partly opened cut, in VASP, 2 runs (16 atoms): 973 to 1,583 s each on 16 vCPUs (AMD EPYC, Intel Xeon).", "RPBE relaxation of the crystal, in VASP (2 atoms): 51 s on 16 vCPUs (AMD EPYC).", "RPBE single point of the closed cell, in VASP (16 atoms): 398 s on 16 vCPUs (Intel Xeon).", "RPBE single point of a slab, in VASP, 4 runs (16 atoms): 544 to 1,600 s each on 16 vCPUs (AMD EPYC, Intel Xeon).", "RPBE single point of a partly opened cut, in VASP, 2 runs (16 atoms): 1,196 to 1,354 s each on 16 vCPUs (AMD EPYC).", "r²SCAN+rVV10 single point of the closed cell, in VASP (16 atoms): 862 s on 16 vCPUs (Intel Xeon).", "r²SCAN+rVV10 single point of a slab, in VASP, 2 runs (16 atoms): 2,757 to 4,128 s each on 16 vCPUs (AMD EPYC, Intel Xeon).", "r²SCAN+rVV10 single point of a partly opened cut, in VASP (16 atoms): 13,401 s on 16 vCPUs (AMD EPYC).", "a search of faces in a wider cell on the learned potential PET-MAD, 4 runs (32 to 64 atoms): 292 to 1,096 s each on 16 vCPUs (AMD EPYC, Intel Xeon).", "r²SCAN phonons and stiffness of the unstrained crystal, in VASP (32 atoms): 2,165 s on 32 vCPUs (AMD EPYC)."]}